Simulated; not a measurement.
{"formula": "SrMgGe", "space_group": "P-62m", "property": "relaxed structure and formation energy", "method": {"name": "r²SCAN", "program": "dft", "known_error": "On alloys and other crystals with few anions or none in our tests, it missed measured formation enthalpies by 0.05 eV per atom and volumes by 1.5% on average. Its competing phases and elements may have used any of our builds. Put on one zero, their energies agreed within 0.13 meV per atom in nine of ten, but about one magnetic run in fifty ended in another state."}, "notes": ["A learned potential took the relaxation's first steps, and DFT finished it. No distortion of lower symmetry was looked for, except any that an order of spins or orbitals brings, so the crystal may be unstable against one.", "The hull is built from a list of measured and predicted phases of these elements, in the same method. Most of those were relaxed by a learned potential and then loosely by DFT, which in a few left the potential's cell as it was.", "A label such as Ge1 counts that element's sites, in the structure's order.", "The formation energy is relative to fcc Sr (ferromagnetic in r²SCAN, unlike the real metal; the moments lower that metal by about 8 meV per Sr atom), hcp Mg and diamond Ge."], "caution": "Some of these results are doubtful; see the notes after them.", "structure": {"cell": {"a": 7.56, "c": 4.703}, "sites": [["Sr", "3f", 0.4224, 0, 0], ["Mg", "3g", 0.748, 0, 0.5], ["Ge", "1a", 0, 0, 0], ["Ge", "2d", "1/3", "2/3", 0.5]], "relaxed_in": "r²SCAN", "before_relaxation": {"source": "a calculated one from the Alexandria database", "space_group": "P-62m", "cell": {"a": 7.595, "c": 4.721}, "sites": [["Sr", "3f", 0.4222, 0, 0], ["Mg", "3g", 0.749, 0, 0.5], ["Ge", "1a", 0, 0, 0], ["Ge", "2d", "1/3", "2/3", 0.5]]}}, "values": {"formation_energy_eV_per_atom": -0.588, "energy_above_hull_meV_per_atom": 52, "cohesive_energy_eV_per_atom": 3.05, "band_gap_eV": 0.0, "states_at_fermi_level_per_eV_per_atom": 0.015, "unenhanced_sommerfeld_coefficient_mJ_per_K2_per_mol_of_atoms": 0.03, "density_g_per_cm3": 3.95, "volume_Å3_per_atom": 25.87, "magnetic_order": "none", "dimensions_of_bonding": 3, "is_polar": false, "nearest_neighbours_Å": {"Mg–Ge": 2.88, "Sr–Ge": 3.19}, "neighbours": {"Sr": "5 Ge (1 at 3.19 and 4 at 3.26 Å), 6 Mg (2 at 3.40 and 4 at 3.64 Å) and 4 Sr at 3.91 Å", "Mg": "4 Ge (2 at 2.88 and 2 at 3.03 Å), 2 Mg at 3.30 Å and 6 Sr (2 at 3.40 and 4 at 3.64 Å)", "Ge1": "6 Mg at 3.03 Å and 3 Sr at 3.19 Å", "Ge2": "3 Mg at 2.88 Å and 6 Sr at 3.26 Å"}, "lowest_mixture_of_other_formulas": [{"formula": "Sr3Mg4Ge4", "space_group": "Immm", "share_of_atoms": 0.765, "formation_energy_eV_per_atom": -0.574, "structure_is_from": "Alexandria"}, {"formula": "Sr2Ge", "space_group": "Pnma", "share_of_atoms": 0.166, "formation_energy_eV_per_atom": -0.649, "structure_is_from": "the Materials Project"}, {"formula": "Sr6Mg23", "space_group": "Fm-3m", "share_of_atoms": 0.07, "formation_energy_eV_per_atom": -0.082, "structure_is_from": "the Materials Project"}], "energy_above_that_mixture_meV_per_atom": -36}, "notes_on_the_results": {"notes": ["The states at the Fermi level are averaged over about 0.1 eV. The mesh of k-points doesn't resolve so few, so they and the Sommerfeld coefficient are only rough.", "The crystal lies 52 meV per atom above another structure of this formula, one built by analogy with a form of BaMgGe, in space group P4/nmm. That structure has a formation energy of −0.640 eV per atom and 26.2 Å³ per atom, and is listed with 6 atoms in its primitive cell. On its own mesh of k-points, that structure's gap is zero in r²SCAN.", "Another structure of this formula, one from the Materials Project in space group Pnma, lies 41 meV per atom below the crystal.", "No moments survive from a start with parallel spins.", "It has no gap, as the valence and conduction bands overlap, by at least 0.03 eV.", "Its bands, in r²SCAN, touch or overlap only slightly, and that functional can close a real gap."]}, "run_times": {"relaxation_and_ground_state": ["The learned potential PET-MAD, first guess at the structure, which DFT may not use (9 atoms): 13 s on 4 vCPUs (Intel Xeon).", "r²SCAN single point, 4 runs (9 atoms): from 13 s (96 k-points, light settings) to 23 s (96 k-points, spin-polarised, light settings) on 4 vCPUs (Intel Xeon), summing to 71 s.", "r²SCAN relaxation (9 atoms, 96 k-points, 4 steps): 22 s on 4 vCPUs (Intel Xeon).", "r²SCAN single point with band energies, 4 runs (9 atoms, 112 k-points): from 16 s (bands at 18 k-points) to 45 s (bands at 77 k-points) on 4 vCPUs (Intel Xeon), summing to 1.9 min.", "r²SCAN single point with band energies (9 atoms, 112 k-points, bands at 299 k-points): 8 s on 16 vCPUs (AMD EPYC).", "Together these used 17 vCPU-minutes."]}}